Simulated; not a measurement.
{"formula": "MgB2C2", "space_group": "Cmce", "property": "core-level shift in X-ray photoemission", "of": {"line": "C 1s", "reference": "graphite, in space group 194"}, "method": {"name": "r²SCAN without spin–orbit coupling, with a core electron taken out of one atom in a supercell of 80 atoms, and the valence electrons relaxed (ΔSCF). Our own script subtracts the reference crystal's result", "program": "VASP 6.6.1, with our DFT code and pydefect 0.10.1 for a charged supercell's images", "known_error": "In our tests on 31 lines of mostly covalent crystals with a gap and no oxygen or halogen, it missed the measured shifts by 0.3 eV on average, usually too high, and by about 0.9 in diamond, AlN and ZnS, while in ionic oxides most shifts were about 1 eV too high."}, "notes": ["The hole leaves the supercell charged. The screening part includes a correction of +0.28 eV for its periodic images, with the electrons' permittivity of 5.7 to 9.8 that our DFT code gives in r²SCAN.", "Counted from the valence band's top, as the known error's measurements of such crystals are too, a shift tells as much of that top as of the atom's charge. Counted from the Fermi level, as most spectra are, the line would lie higher by up to that top's real distance from the conduction band. The top is r²SCAN's, whose error differs between kinds of state, so a small shift between two crystals with unlike tops may be the functional's.", "The sites of C are numbered as the structure lists them, and a value without a site is the mean over its atoms.", "A positive shift is a higher binding energy than the reference's. The initial-state part is from the level's depth in the ground state, and the screening part is positive where the hole is screened less well than in the reference. Satellites, vibrations and surfaces are left out.", "The level's depth is from the crystal's own cell, and the screening part from two runs of the supercell with the same settings, with the hole and without. There the hole's atom is a species of its own, and the others may have softer PAW files.", "The reference was calculated at its measured structure.", "The remaining notes are on the crystal's structure and ground state.", "The gap in r²SCAN is typically 20 to 30% too narrow, by our tests."], "values": {"binding_energy_from_the_valence_band_top_eV": 281.76, "binding_energy_shift_eV": -2.64, "initial_state_part_eV": -2.42, "screening_part_eV": -0.22, "binding_energy_from_the_valence_band_top_by_site_eV": {"C1": 281.42, "C2": 282.0, "C3": 281.8}, "binding_energy_shift_by_site_eV": {"C1": -2.98, "C2": -2.4, "C3": -2.6}, "initial_state_part_by_site_eV": {"C1": -2.81, "C2": -2.13, "C3": -2.38}, "screening_part_by_site_eV": {"C1": -0.17, "C2": -0.27, "C3": -0.22}, "counted_from": "the valence band's top", "reference_counted_from": "the Fermi level"}, "structure": {"cell": {"a": 10.881, "b": 9.429, "c": 7.413}, "sites": [["Mg", "8d", 0.1523, 0, 0], ["Mg", "8f", 0, 0.221, 0.4893], ["B", "8e", 0.25, 0.0941, 0.25], ["B", "8f", 0, 0.0883, 0.2242], ["B", "16g", 0.1278, 0.1592, 0.7448], ["C", "8e", 0.25, 0.4267, 0.25], ["C", "8f", 0, 0.0795, 0.7696], ["C", "16g", 0.1245, 0.1746, 0.2238]], "relaxed_in": "r²SCAN", "starting_structure": "a calculated one from the Materials Project"}, "ground_state": {"method": "r²SCAN", "program": "our DFT code", "energy_above_hull_meV_per_atom": 0, "magnetic_order": "none"}, "run_times": {"this_property": ["Our DFT code, r²SCAN DFPT permittivity and Born charges with their ground state (40 atoms, 48 k-points, further k-points of its own for the field's response): 88 s on 16 vCPUs (AMD EPYC).", "pydefect, image-charge correction: 2 s on 4 vCPUs (AMD EPYC).", "Its runs, timed or not, include those on its reference."]}}